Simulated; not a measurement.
{"formula": "MgZn3S4", "space_group": "I-42m", "property": "point defect", "of": {"defect": "Mg vacancy"}, "method": {"name": "r²SCAN supercell at one k-point, searched from several starting structures in PBEsol, corrected for its size, and set against HSE06's band edges", "program": "VASP 6.6.1, with our DFT code for the band edges and the permittivity, and pydefect 0.10.1 for the correction", "known_error": "This sort of defect wasn't checked systematically, but donors' levels deeper than 0.1 eV were 0.4 eV from measured ones on average, and anion vacancies' 0.6 eV, and localised holes were up to 0.8 eV too deep; formation energies were 0.5 eV off for Schottky and Frenkel pairs, nearly all in halides, and a like calculation of neutral oxygen vacancies was 0.8 eV off."}, "notes": ["Charges from +4 to −2 were calculated, in a supercell of 48 atoms whose images lie 10.2 Å apart. There, at one mean-value k-point, away from Γ, VASP relaxed 39 defect structures with PBEsol, and then, with r²SCAN, the best at each charge that the defect held. A relaxation stops, often at its first step in the second functional, once it is predicted to gain under 4 meV more in the first or 8 meV in the second, and that gain is counted. One that runs out of steps may have up to 50 meV left. The size correction (after Kumagai and Oba) uses a static permittivity of 7.9 to 8.0 by axis.", "The remaining notes are on the crystal's structure and ground state.", "The gap in r²SCAN is typically 20 to 30% too narrow, by our tests."], "caution": "Some of these results are doubtful; see the notes after them.", "values": {"host_band_gap_eV": 3.62, "stable_charges": [3, 2, -1, -2], "further_charges_may_be_stable": true, "transition_levels": [{"charges": "+3/+2", "above_valence_band_eV": 0.1, "below_conduction_band_eV": 3.52}, {"charges": "+2/-1", "above_valence_band_eV": null, "below_conduction_band_eV": null}, {"charges": "-1/-2", "above_valence_band_eV": 1.58, "below_conduction_band_eV": 2.03, "kind": "hole localised at the defect"}], "formation_energy_with_fermi_level_at_valence_band_top_eV": {"+4": 1.04, "+3": 0.91, "+2": 1.0, "0": 2.63, "-1": 3.44, "-2": 5.02}, "formation_energy_with_fermi_level_in_mid_gap_eV": 1.4, "growth_for_these_energies": {"favours_the_defect": "most", "chemical_potentials_from_elements_at_0_K_eV": {"Mg": -3.35}, "in_equilibrium_with": ["the phases into which the crystal would decompose, in its place", "elemental S", "solid MgS from the Materials Project"]}, "opposite_growth": {"chemical_potentials_from_elements_at_0_K_eV": {"Mg": -1.39}, "in_equilibrium_with": ["the phases into which the crystal would decompose, in its place", "elemental Zn", "solid MgS from the Materials Project", "solid ZnS from the Materials Project"], "adds_to_formation_energy_eV": 1.96}, "unpaired_electrons": {"+3": 1, "+2": 0, "-1": 1, "-2": 0}, "capture_of_a_carrier": {"charge_before": -1, "captures": "electron", "zero_phonon_line_eV": 2.03, "relaxation_energy_eV": 0.46, "mean_phonon_energy_meV": 25, "huang_rhys_factor": 18.4, "classical_barrier_to_nonradiative_capture_eV": 1.36, "emission_peak_if_radiative_eV": 1.58, "emission_width_at_300_K_eV": 0.38}}, "structure": {"cell": {"a": 5.459, "c": 10.907}, "sites": [["Mg", "2a", 0, 0, 0], ["Zn", "2b", 0, 0, 0.5], ["Zn", "4d", 0, 0.5, 0.25], ["S", "8i", 0.2423, 0.2423, 0.3718]], "relaxed_in": "r²SCAN", "starting_structure": "a calculated one from the Alexandria database"}, "ground_state": {"method": "r²SCAN", "program": "our DFT code", "energy_above_hull_meV_per_atom": 17, "magnetic_order": "none"}, "notes_on_the_results": {"notes": ["Aligned by the mean electrostatic potential, HSE06's valence-band top lies 0.46 eV below r²SCAN's, and its conduction-band bottom 0.16 eV above r²SCAN's, whose gap is 3.00 eV with the supercell's settings. Unless it is said below, a deep level stays put while those edges move, so its depth changes by that edge's shift.", "The level (+2/−1) isn't settled, since if the localised hole comes out too deep, it comes out too near the valence band. The crossing (+2/−2) doesn't depend on that, and lies 1.00 eV above the valence-band top. At the level (−1/−2) the hole is localised on a single S (one with 3 Zn neighbours). Its energy is taken from the orbital that it empties, in the distorted cell with that orbital filled, since r²SCAN would spread it out, and moves with the valence-band top from r²SCAN to HSE06.", "At a charge of −2, its 4 nearest S (at first 2.43 Å away) move about 0.1 Å inwards. At a charge of +2, one S atom nearby moves 2.2 Å, into the empty site, and then has 2 S at 2.10 Å. At a charge of +3, with one unpaired electron and 81% of the atoms' spin on two S, one S atom nearby moves 2.4 Å, into the empty site, and then has 2 S at 2.09 Å. At a charge of −1 the defect has the localised hole. 62% of its orbital is on one S, with 7% on another S nearby. The first S's 3 bonds to Zn, of 2.27 Å, lengthen by 0.09 Å. The S moves 0.23 Å relative to those neighbours.", "At a charge of 0 it or the atoms near it can rearrange, but the best such structure that was found misses being stable by 0.00 eV where it comes nearest: its 4 nearest S (at first 2.43 Å away) move by 0.1 to 0.5 Å inwards, and two S have formed a bond of 2.12 Å.", "These energies put the crystal 17 meV per atom above its competing phases of other formulas, which is within the functional's error, so it is taken as level with them, which narrows the chemical potentials' range or fixes them.", "At a charge of −1 the defect can capture an electron from the conduction-band bottom, which frees 2.03 eV. The atoms then move, by 2.9 amu^½ Å in mass-weighted distance, and give 0.46 eV to phonons, so the emission peaks at 1.58 eV. Of that relaxation, 0.15 eV is the correction for the cell's size, mostly for the ions' polarisation beyond it. The motion and its forces are only those within the cell. By the forces that set off that motion, the phonons' mean energy is 25 meV, and so the Huang–Rhys factor is 18. That makes the band 0.25 eV wide at half its height in the cold, and 0.38 eV at 300 K. The two states' parabolas cross 1.4 eV up, which is the classical barrier to capture without light. Any error in HSE06's gap passes into these energies. Stiff modes rule the phonons' mean energy, so the Huang–Rhys factor is a lower bound. In our tests in GaN, this method's emission peaks were 0.15 to 0.9 eV too low.", "At a charge of 0 or above, the vacancy's holes can bond the anions around it in many ways. So further starting structures brought those anions together, or moved one towards the empty site. The most promising new structures, if any, were also relaxed in r²SCAN, and count where it finds them clearly lower. A still lower one isn't ruled out. That near the valence-band top, and at so high a charge, (+3/+2) may not lie in the gap at all, given the error of the correction for the cell's size.", "These numbers aren't settled, and are only for information. Counted from the valence-band top, the runs put the level (+2/−1) at 0.81 eV.", "With the Fermi level less than 1.11 eV below the conduction-band bottom its energy is below zero, so it would form until it had pushed the Fermi level back.", "At a charge of +4, where it isn't stable, the last carriers may be the band's own, which only so small a cell holds near the defect. The size correction reaches 2.5 eV, so the energy at a charge of +4 is less sure. The level (+3/+2) lies inside r²SCAN's own valence band, and would leave the gap if it moved with that edge to HSE06's. Only the nearest neighbours are listed, so longer bonds may be left out. HSE06 often makes so wide a gap too narrow, by a few tenths of an eV or, in the widest, by over 2 eV, so levels may lie further from one edge or both than is given, and one just inside the true gap may be missed. The edges' error also passes into the formation energies of charged states, and of those with a shallow or localised carrier."]}, "run_times": {"this_property": ["Our DFT code, r²SCAN single point (8 atoms, 75 k-points): 7 s on 4 vCPUs (AMD EPYC).", "Our DFT code, HSE06 single point (8 atoms, 75 k-points): 20 s on 16 vCPUs (AMD EPYC).", "Our DFT code, r²SCAN single point with band energies (8 atoms, 147 k-points, bands at 4 k-points): 10 s on 4 vCPUs (AMD EPYC).", "Our DFT code, r²SCAN DFPT Γ-point phonons, permittivity and Born charges with their ground state (8 atoms, 5×5×5 k-mesh, further k-points of its own for the field's response): 21 s on 16 vCPUs (AMD EPYC).", "pydefect, finite-size charge corrections, 46 runs: 2 to 4 s each on 4 vCPUs, summing to 1.8 min.", "Its runs, timed or not, include those on the perfect crystal, and any on an element, but not those behind its hull of competing phases."]}}